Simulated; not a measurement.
{"formula": "Co3B", "space_group": "Pnma", "property": "plasma frequency and Fermi velocity", "method": {"name": "r²SCAN", "program": "The DFT code and BoltzTraP2 26.3.1", "known_error": "In our tests on 28 metals, its plasma frequencies missed the measured ones by 13% in the median and were mostly too high, most of all in the magnets Fe and FeSn, at 1.7 and 2.6 times the measured."}, "notes": ["BoltzTraP2 interpolated the bands from 1573 irreducible k-points. The sums over the Fermi surface are at 300 K, without spin–orbit coupling. The plasma frequency is Drude's, unscreened. All electrons are taken to have one mean free path λ, which isn't calculated. Correlations that make electrons heavier are left out.", "These are the figures of the magnetic order that is given, and can change much with that order.", "The remaining notes are on the crystal's structure and ground state.", "r²SCAN puts the magnetic metals Cr, Fe and Co too low in energy beside many of their compounds, so one that has been made can seem unstable, most of all where that element is among its competing phases.", "r²SCAN can give a metal moments that are too large, or that the real one lacks, and can choose the wrong order."], "caution": "Some of these results are doubtful; see the notes after them.", "values": {"plasma_frequency_eV": 3.03, "rms_fermi_velocity_1e5_m_per_s": 2.07, "resistivity_times_mean_free_path_1e-16_ohm_m2": 14.7, "lowest_plasma_frequency_eV": 2.89, "highest_plasma_frequency_eV": 3.12, "resistivity_times_mean_free_path_along_best_axis_1e-16_ohm_m2": 13.4, "resistivity_times_mean_free_path_along_worst_axis_1e-16_ohm_m2": 16.1, "spin_polarisation_of_current_percent": 59}, "structure": {"cell": {"a": 5.11, "b": 6.571, "c": 4.403}, "sites": [["Co", "4c", 0.0228, 0.25, 0.1344], ["Co", "8d", 0.1838, 0.0594, 0.6507], ["B", "4c", 0.3801, 0.25, 0.9392]], "relaxed_in": "r²SCAN", "starting_structure": "a measured one from the Crystallography Open Database"}, "ground_state": {"method": "r²SCAN", "program": "dft", "energy_above_hull_meV_per_atom": 36, "magnetic_order": "ferromagnetic"}, "notes_on_the_results": {"notes": ["The plasma frequency is 3.12 eV along b, 3.08 along c and 2.89 along a, with a root mean square of 3.03.", "The resistivity times λ is 13.4 × 10⁻¹⁶ Ω m² along a, 14.9 along c and 16.1 along b, with a harmonic mean of 14.7.", "The mean plasma frequency is 2.71 eV for the majority spin and 1.37 eV for the minority spin, which add in squares. In these sums the two spins have 0.15 and 0.61 states per eV and atom, with root-mean-square velocities of 4.09 and 1.04 × 10⁵ m/s. With one relaxation time, the current's spin polarisation is 59%, in favour of the majority spin.", "A check of the slopes at some points suggests that the interpolation makes the plasma frequency about 6% too low."]}, "run_times": {"this_property": ["r²SCAN single point with band energies, 15 runs (16 atoms, 560 k-points, spin-polarised): from 58 s to 2.2 min (both of those: bands at 160 k-points) on 16 vCPUs, summing to 23 min.", "BoltzTraP2, band interpolation and Boltzmann transport, 4 runs (16 atoms): from 8 s (22 bands, 96 irreducible k-points) to 30 s (24 bands, 1,573 irreducible k-points) on 4 vCPUs (AMD EPYC), summing to 65 s.", "Together these used 6.2 vCPU-hours."]}}